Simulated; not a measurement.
{"formula": "LaPd6Sn", "space_group": "P4/mmm", "property": "Bader charges", "method": {"name": "r²SCAN, with Bader's analysis of the density", "program": "our DFT code", "known_error": "In our tests on over 100 crystals, our DFT code's and VASP's mean charges of an element differed by 0.01 e in the median, and by about 0.3 e at most, in perchlorates, where our DFT code's match a calculation with all the electrons."}, "notes": ["Sites are numbered by element in the order of the structure's list, and are given only where an element's atoms differ by 0.05 e or more.", "A Bader charge is not an oxidation state: in a salt it's usually smaller, and in an alloy it also counts how the atoms share the space.", "Our own script averages the atoms' charges, and gives any maximum of the density on a bond between two like atoms of a non-metal or metalloid to those atoms.", "Electrons between the atoms, as in an electride, count as an atom's unless the density has a maximum there.", "The values leave out spin–orbit coupling."], "structure": {"cell": {"a": 4.147, "c": 8.06}, "sites": [["La", "1a", 0, 0, 0], ["Pd", "1c", 0.5, 0.5, 0], ["Pd", "1d", 0.5, 0.5, 0.5], ["Pd", "4i", 0, 0.5, 0.2669], ["Sn", "1b", 0, 0, 0.5]], "relaxed_in": "r²SCAN", "starting_structure": "a calculated one from the Alexandria database"}, "values": {"mean_charges_e": {"La": 1.47, "Pd": -0.39, "Sn": 0.87}, "charges_of_unlike_sites_e": {"Pd1": -0.5, "Pd2": -0.25, "Pd3": -0.4}, "mean_basin_volumes_Å3": {"La": 18.0, "Pd": 17.5, "Sn": 15.8}}, "ground_state": {"method": "r²SCAN", "program": "our DFT code", "energy_above_hull_meV_per_atom": 24, "magnetic_order": "none"}, "run_times": {"this_property": ["Our DFT code, r²SCAN single point with Bader charges (8 atoms, 600 k-points): 23 s on 4 vCPUs (AMD EPYC)."]}}